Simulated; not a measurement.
{"formula": "PdC10N2H10I2", "space_group": "C2/m", "property": "Bader charges", "method": {"name": "r²SCAN+rVV10, with Bader's analysis of the density", "program": "our DFT code", "known_error": "In our tests on over 100 crystals, our DFT code's and VASP's mean charges of an element differed by 0.01 e in the median, and by about 0.3 e at most, in perchlorates, where our DFT code's match a calculation with all the electrons."}, "notes": ["Sites are numbered by element in the order of the structure's list, and are given only where an element's atoms differ by 0.05 e or more.", "A Bader charge is not an oxidation state: in a salt it's usually smaller, and in an alloy it also counts how the atoms share the space.", "Our own script averages the atoms' charges, and gives any maximum of the density on a bond between two like atoms of a non-metal or metalloid to those atoms.", "The values leave out spin–orbit coupling."], "caution": "The crystal's structure or ground state is in some doubt; see the notes after the results.", "values": {"mean_charges_e": {"N": -1.28, "H": 0.1, "Pd": 0.51, "C": 0.18, "I": -0.39}, "charges_of_unlike_sites_e": {"C1": -0.03, "C2": 0.49, "C3": -0.02}, "mean_basin_volumes_Å3": {"N": 11.6, "H": 6.6, "Pd": 21.4, "C": 10.8, "I": 49.1}}, "structure": {"cell": {"a": 7.611, "b": 15.224, "c": 5.498, "beta": 93.88}, "sites": [["N", "4g", 0, 0.1328, 0], ["H", "4g", 0, 0.386, 0], ["H", "8j", 0.1164, 0.1375, 0.6724], ["H", "8j", 0.1235, 0.3022, 0.6609], ["Pd", "2a", 0, 0, 0], ["C", "4g", 0, 0.3147, 0], ["C", "8j", 0.0648, 0.1772, 0.8152], ["C", "8j", 0.0673, 0.2681, 0.8102], ["I", "4i", 0.259, 0, 0.3455]], "relaxed_in": "r²SCAN+rVV10", "starting_structure": "a measured one from the Crystallography Open Database"}, "ground_state": {"method": "r²SCAN+rVV10", "program": "our DFT code", "energy_above_hull_meV_per_atom": 212, "magnetic_order": "none"}, "notes_on_the_results": {"notes": ["The remaining notes are on the crystal's structure and ground state.", "Its volume ends 7% smaller and its cell's a ends 13% shorter than in the measured structure from which it began. The calculation leaves out thermal and zero-point expansion.", "In our tests on crystals of molecules, so narrow a gap in r²SCAN+rVV10 was typically 25 to 40% narrower than HSE06's."]}, "run_times": {"this_property": ["Our DFT code, r²SCAN+rVV10 single point with Bader charges (25 atoms, 120 k-points): 12 s on 16 vCPUs (AMD EPYC)."]}}